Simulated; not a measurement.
{"material": "amorphous Hf₈₁Si₁₀Zr₉ oxide", "family": "amorphous high-κ oxides", "design": {"base": "Hf", "second": "Si", "second_percent": 10, "third": "Zr", "third_percent": 9, "fourth": null, "fourth_percent": 0, "nitrogen": 0}, "nominal_atomic_percent": {"Hf": 27.0, "O": 66.67, "Si": 3.33, "Zr": 3.0}, "method": "One cell of this glass, which learned potentials quenched from the melt and DFT then relaxed. One cell's values scatter about the glass's. Springs kept the hot anions from pairing. So fast a quench leaves more disorder than a real glass has, and the composition may really crystallise or unmix. VASP then calculated the cells in r²SCAN+rVV10 at one k-point, without spin. A cell counts as relaxed if no force is over 0.15 eV/Å. A learned potential proposes how the ions follow a strain or a field, and directions in which it slides are pinned. That can leave one cell's modulus a fifth too high. The moduli are Voigt's averages, an upper bound. Neighbours are counted within 1.32 times the cation's usual distance to its three nearest anions, and their means are over the cations. The mean bond length averages each kind of bond's median. The formation energy is from the elements' crystals and molecules, whose runs had their own cutoff and k-meshes, with no correction. The electrons' responses are plain r²SCAN's. The spectrum is of independent electrons on a finer mesh, with the empty bands raised by HSE06's shift. Tauc's line is fitted where α is 30,000 to 200,000 per cm, and no gap is given where it ends well below the cells' lowest transitions. The index is at 633 nm, from ε∞ in a finite field, with that spectrum's dispersion.", "check_against_measurements": {"summary": "Against measurements on dense films and bulk glasses of oxides and oxynitrides, this method's mean error, and its root-mean-square error in a change, were: density 1% low and 5% (45 cases); Young's modulus 18% low and 21% (29 cases); index 1% high and 3% (34 cases); dielectric constant κ 3% low and 37% (76 cases); Tauc gap 13% low and 23% (31 cases, and 1 with no value). Over amorphous materials of all sorts, they were 1% high and 2% for 50 bond lengths, and 1% high and 13% for 53 coordination numbers. No formation energy or thermal conductivity was compared.", "properties": {"density": {"bar": "met", "least_change_taken_as_resolved": "12%"}, "Young's modulus": {"bar": "missed, with an error in a change of 21% (23% among films), against a bar of 11% and 64% for predicting no change", "least_change_taken_as_resolved": "26%"}, "refractive index": {"bar": "missed, with an error in a change of 4.1% among films, against a bar of 3.5% and 19% for predicting no change", "least_change_taken_as_resolved": "7%"}, "dielectric constant κ": {"bar": "missed, with an error in a change of 37% (45% among films), against a bar of 15% and 90% for predicting no change", "least_change_taken_as_resolved": "57%"}, "Tauc gap": {"bar": "missed, with an error in a change of 23%, against a bar of 9% and 39% for predicting no change", "least_change_taken_as_resolved": "26%"}, "mean bond length": {"bar": "missed, with an error in a change of 2.7% among films, against a bar of 2% and 22% for predicting no change", "least_change_taken_as_resolved": "4%"}, "mean coordination number": {"bar": "missed, with an error in a change of 13% (15% among films), against a bar of 10% and 69% for predicting no change", "least_change_taken_as_resolved": "17%"}}}, "atoms_in_the_cell": {"Hf": 27, "O": 68, "Si": 4, "Zr": 3}, "density_g_per_cm3": 8.349, "mean_coordination": 6.176, "mean_bond_length_angstrom": 2.068, "formation_energy_ev_per_atom": -3.64, "failures": ["It gave no elastic constants. They came out unstable, which this method's noise can cause."], "structure_from_the_learned_potential": {"cubic_cell_side_angstrom": 10.798, "positions_angstrom": {"Hf": [[8.568, 6.432, 0.82], [1.915, 2.663, 2.972], [3.965, 1.354, 8.417], [9.392, 9.349, 9.696], [4.485, 3.122, 0.378], [6.958, 6.411, 8.998], [1.563, 5.42, 1.508], [9.775, 4.935, 3.613], [7.269, 3.063, 2.387], [8.278, 1.424, 4.876], [9.591, 4.22, 7.15], [1.227, 1.299, 6.553], [0.172, 6.504, 9.258], [1.28, 3.312, 9.093], [9.865, 7.803, 6.168], [7.23, 1.212, 7.947], [4.807, 1.407, 4.872], [3.489, 5.662, 9.066], [8.769, 9.168, 2.522], [4.839, 6.864, 1.143], [7.245, 7.074, 4.283], [1.278, 8.038, 3.686], [0.153, 0.113, 3.91], [1.96, 8.847, 7.565], [4.617, 4.927, 3.835], [4.027, 9.705, 10.431], [6.186, 9.267, 6.729]], "O": [[6.903, 0.425, 6.064], [5.659, 7.72, 5.443], [1.962, 10.009, 3.59], [8.994, 0.272, 3.257], [2.599, 4.107, 4.22], [4.93, 3.368, 5.289], [3.783, 8.548, 6.686], [7.979, 8.432, 6.074], [9.956, 0.154, 0.026], [6.575, 1.67, 3.688], [5.635, 2.531, 7.916], [4.63, 5.115, 10.736], [6.631, 6.835, 0.189], [7.937, 2.805, 6.486], [0.528, 2.447, 10.662], [1.347, 1.649, 4.584], [8.355, 2.445, 9.092], [0.511, 8.521, 10.308], [5.352, 3.695, 2.37], [5.791, 6.497, 2.921], [7.116, 8.905, 3.44], [8.176, 4.868, 2.213], [1.876, 7.592, 1.634], [8.959, 2.486, 0.924], [1.942, 1.49, 8.459], [4.799, 8.998, 1.465], [6.433, 5.235, 4.956], [10.728, 4.236, 5.357], [3.005, 10.027, 8.767], [3.437, 1.291, 6.402], [8.889, 7.118, 2.739], [2.256, 4.586, 7.517], [10.565, 8.557, 7.97], [3.997, 7.604, 10.139], [0.12, 9.261, 2.1], [0.724, 6.128, 3.504], [7.818, 5.217, 7.562], [3.714, 1.272, 3.185], [2.025, 7.019, 8.436], [0.428, 3.971, 2.411], [2.405, 9.974, 0.773], [3.491, 3.297, 9.38], [4.895, 10.187, 4.718], [8.224, 10.362, 8.497], [9.004, 6.21, 5.068], [0.387, 1.305, 2.17], [10.026, 0.83, 5.614], [10.547, 6.121, 0.594], [10.399, 4.564, 9.012], [5.531, 10.735, 8.185], [6.612, 2.739, 0.367], [10.562, 6.081, 7.141], [2.775, 3.418, 1.329], [1.804, 5.227, 10.239], [3.408, 8.063, 3.971], [10.296, 8.891, 4.432], [8.927, 7.149, 9.472], [8.779, 3.094, 3.842], [3.459, 5.78, 2.26], [3.676, 6.044, 5.476], [1.206, 10.171, 6.31], [8.025, 4.774, 10.346], [0.036, 2.661, 7.5], [1.336, 7.479, 5.709], [6.385, 8.101, 8.288], [4.385, 1.0, 10.503], [5.278, 5.471, 8.061], [8.495, 8.7, 0.62]], "Si": [[10.372, 1.537, 0.742], [4.051, 7.616, 5.4], [8.052, 3.176, 10.458], [1.192, 8.896, 0.912]], "Zr": [[3.884, 9.946, 3.053], [1.636, 5.334, 5.774], [6.204, 4.191, 6.698]]}}, "structure_relaxed_by_dft": {"cubic_cell_side_angstrom": 10.777, "positions_angstrom": {"Hf": [[8.556, 6.427, 0.825], [1.912, 2.636, 2.964], [3.931, 1.368, 8.415], [9.375, 9.318, 9.659], [4.473, 3.115, 0.393], [6.929, 6.378, 8.999], [1.555, 5.385, 1.504], [9.761, 4.91, 3.61], [7.253, 3.061, 2.388], [8.25, 1.415, 4.873], [9.562, 4.211, 7.146], [1.213, 1.304, 6.552], [0.174, 6.493, 9.24], [1.269, 3.311, 9.085], [9.861, 7.778, 6.14], [7.195, 1.217, 7.954], [4.813, 1.39, 4.88], [3.482, 5.654, 9.047], [8.769, 9.155, 2.511], [4.818, 6.858, 1.14], [7.231, 7.059, 4.262], [1.294, 8.014, 3.647], [0.16, 0.096, 3.94], [1.945, 8.836, 7.543], [4.591, 4.917, 3.821], [4.105, 9.686, 10.35], [6.202, 9.243, 6.741]], "O": [[6.834, 0.447, 6.067], [5.665, 7.711, 5.448], [1.963, 9.987, 3.563], [8.984, 0.274, 3.267], [2.581, 4.098, 4.204], [4.903, 3.362, 5.273], [3.764, 8.546, 6.667], [7.979, 8.435, 6.065], [9.92, 0.155, 0.025], [6.556, 1.655, 3.679], [5.606, 2.532, 7.903], [4.634, 5.105, 10.712], [6.619, 6.825, 0.207], [7.918, 2.795, 6.487], [0.528, 2.449, 10.663], [1.359, 1.635, 4.586], [8.347, 2.443, 9.077], [0.518, 8.506, 10.264], [5.332, 3.68, 2.364], [5.764, 6.493, 2.919], [7.109, 8.896, 3.434], [8.155, 4.867, 2.226], [1.901, 7.565, 1.599], [8.943, 2.478, 0.942], [1.914, 1.477, 8.463], [4.81, 8.982, 1.423], [6.424, 5.214, 4.93], [10.705, 4.221, 5.353], [2.974, 10.011, 8.758], [3.424, 1.297, 6.406], [8.876, 7.109, 2.741], [2.25, 4.563, 7.499], [10.537, 8.544, 7.944], [4.003, 7.575, 10.083], [0.141, 9.224, 2.074], [0.728, 6.108, 3.482], [7.798, 5.211, 7.555], [3.715, 1.29, 3.179], [2.021, 7.002, 8.393], [0.413, 3.945, 2.416], [2.453, 9.94, 0.74], [3.47, 3.294, 9.37], [4.865, 10.16, 4.696], [8.192, 10.329, 8.45], [8.991, 6.196, 5.063], [0.395, 1.282, 2.179], [9.999, 0.849, 5.627], [10.532, 6.113, 0.599], [10.366, 4.556, 9.005], [5.507, 10.695, 8.255], [6.603, 2.74, 0.366], [10.547, 6.067, 7.134], [2.753, 3.435, 1.327], [1.797, 5.224, 10.205], [3.414, 8.051, 3.941], [10.272, 8.868, 4.396], [8.911, 7.135, 9.451], [8.748, 3.089, 3.855], [3.447, 5.764, 2.255], [3.667, 6.046, 5.459], [1.189, 10.15, 6.267], [8.01, 4.773, 10.335], [0.03, 2.663, 7.496], [1.32, 7.474, 5.681], [6.372, 8.085, 8.303], [4.38, 1.023, 10.5], [5.265, 5.464, 8.037], [8.487, 8.673, 0.609]], "Si": [[10.356, 1.526, 0.758], [4.055, 7.622, 5.379], [8.048, 3.173, 10.448], [1.225, 8.884, 0.883]], "Zr": [[3.879, 9.945, 3.009], [1.634, 5.325, 5.764], [6.185, 4.183, 6.68]]}}, "run_times": ["melt and quench on the learned potential PET-MAD-S 1.6 (with VASP's single points, to correct its pressure), 6 runs (99 to 102 atoms): 3,829 to 8,338 s each on 4 vCPUs (AMD EPYC, Intel Xeon).", "r²SCAN+rVV10 relaxation in VASP, 6 runs (99 to 102 atoms): 359 to 936 s each on 16 vCPUs (AMD EPYC, Intel Xeon).", "r²SCAN response to a field in VASP, 4 runs (99 to 102 atoms): 1,202 to 1,828 s each on 16 vCPUs (AMD EPYC).", "r²SCAN+rVV10 force constants in VASP, 4 runs (99 to 102 atoms): 517 to 1,114 s each on 16 vCPUs (AMD EPYC, Intel Xeon).", "r²SCAN+rVV10 elastic constants in VASP, 5 runs (99 to 102 atoms): 779 to 1,365 s each on 16 vCPUs (AMD EPYC, Intel Xeon).", "HSE06 levels in VASP, 4 runs (99 to 102 atoms): 232 to 307 s each on 16 vCPUs (AMD EPYC, Intel Xeon).", "r²SCAN optical spectrum in VASP, 4 runs (99 to 102 atoms): 457 to 744 s each on 16 vCPUs (Intel Xeon).", "r²SCAN+rVV10 elastic constants in VASP, with no result: 1,584 s on 16 vCPUs (AMD EPYC)."]}